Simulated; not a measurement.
{"formula": "CaV2O6", "space_group": "C2/m", "property": "point defect", "of": {"defect": "interstitial V"}, "method": {"name": "r²SCAN supercell at one k-point, searched from several starting structures in PBEsol, corrected for its size, and set against HSE06's band edges", "program": "VASP 6.6.1, with our DFT code for the band edges and the permittivity, and pydefect 0.10.1 for the correction", "known_error": "This sort of defect wasn't checked systematically, but donors' levels deeper than 0.1 eV were 0.4 eV from measured ones on average, and anion vacancies' 0.6 eV; formation energies were 0.5 eV off for Schottky and Frenkel pairs, nearly all in halides, and a like calculation of neutral oxygen vacancies was 0.8 eV off."}, "notes": ["Charges from +5 to −1 were calculated, in a supercell of 54 atoms whose images lie 9.5 Å apart. There, at one mean-value k-point, away from Γ, VASP relaxed 25 defect structures with PBEsol, and then, with r²SCAN, the best at each charge that the defect held. A relaxation stops, often at its first step in the second functional, once it is predicted to gain under 4 meV more in the first or 8 meV in the second, and that gain is counted. One that runs out of steps may have up to 50 meV left. The size correction (after Kumagai and Oba) uses a static permittivity of 7.4 to 17.5 by axis.", "The remaining notes are on the crystal's structure and ground state.", "In our tests on thirteen oxides of pentavalent V, the gap in r²SCAN was from 13% narrower than the measured one to 30% wider, and more often wider."], "caution": "Some of these results are doubtful; see the notes after them.", "values": {"host_band_gap_eV": 4.51, "stable_charges": null, "transition_levels": [{"charges": "+5/+4", "above_valence_band_eV": 1.19, "below_conduction_band_eV": 3.32}, {"charges": "+4/+3", "above_valence_band_eV": 1.45, "below_conduction_band_eV": 3.06}, {"charges": "+3/+2", "above_valence_band_eV": null, "below_conduction_band_eV": null}, {"charges": "+2/+1", "above_valence_band_eV": null, "below_conduction_band_eV": null}, {"charges": "+1/0", "above_valence_band_eV": 3.28, "below_conduction_band_eV": 1.23}, {"charges": "0/-1", "above_valence_band_eV": 3.55, "below_conduction_band_eV": 0.95}], "formation_energy_with_fermi_level_at_valence_band_top_eV": {"+5": -8.43, "+4": -7.24, "+3": -5.8, "+2": null, "+1": -0.64, "0": 2.64, "-1": 6.2}, "formation_energy_with_fermi_level_in_mid_gap_eV": null, "growth_for_these_energies": {"favours_the_defect": "most", "chemical_potentials_from_elements_at_0_K_eV": {"V": -4.54}, "in_equilibrium_with": ["solid Ca₂V₂O₇ from the Materials Project", "solid V₆O₁₃ from the Materials Project"]}, "opposite_growth": {"chemical_potentials_from_elements_at_0_K_eV": {"V": -6.02}, "in_equilibrium_with": ["O₂ gas at 1000 K and 1 bar", "solid Ca₂V₂O₇ from the Materials Project"], "adds_to_formation_energy_eV": 1.48}, "unpaired_electrons": {"+5": 0, "+4": 1, "+3": 2, "+2": 3, "+1": 4, "0": 3, "-1": 4}}, "structure": {"cell": {"a": 10.114, "b": 3.636, "c": 7.131, "beta": 103.5}, "sites": [["Ca", "2a", 0, 0, 0], ["V", "4i", 0.2362, 0, 0.6712], ["O", "4i", 0.0902, 0, 0.7284], ["O", "4i", 0.246, 0, 0.3964], ["O", "4i", 0.3601, 0, 0.874]], "relaxed_in": "r²SCAN", "starting_structure": "a calculated one from the Materials Project"}, "ground_state": {"method": "r²SCAN", "program": "our DFT code", "energy_above_hull_meV_per_atom": 0, "magnetic_order": "none"}, "notes_on_the_results": {"notes": ["Aligned by the mean electrostatic potential, HSE06's valence-band top lies 0.72 eV below r²SCAN's, and its conduction-band bottom 0.63 eV above r²SCAN's, whose gap is 3.16 eV with the supercell's settings. Unless it is said below, a deep level stays put while those edges move, so its depth changes by that edge's shift.", "At a charge of +3, with two unpaired electrons and 86% of the atoms' spin on one V, it has 6 O at 2.01 to 2.08 Å. At a charge of +4, with one unpaired electron and 68% of the atoms' spin on one V, it has 5 O at 1.72 to 1.91 Å, and one O atom has moved 0.7 Å towards it. At a charge of +1, with four unpaired electrons and 84% of the atoms' spin on three V, it has 6 O at 1.98 to 2.14 Å. At a charge of +5, it has 5 O at 1.72 to 1.93 Å. At a charge of 0, with three unpaired electrons and 68% of the atoms' spin on three V, it has 6 O at 1.95 to 2.16 Å.", "From its element at 0 K, whatever else that would form, it costs 4.54 eV less.", "The following capture's numbers are only for information, and aren't settled, since the energy of one of its two charges isn't. At a charge of +1 the defect can capture a hole from the valence-band top, which frees 2.47 eV. Its luminescence isn't settled, since with the atoms held the charge of +2 came out below its relaxed state, so these numbers are only for information. The relaxation is −0.18 eV within the cell, and 0.32 eV with the correction for its size, which would put the emission's peak at 2.15 eV. This capture is at the level (+2/+1), 2.47 eV above the valence-band top and 2.04 eV below the conduction-band bottom. That isn't among the levels above, since the state at a charge of +2 misses being stable by 0.11 eV where it comes nearest. In that state, with three unpaired electrons and 84% of the atoms' spin on four V, it has 5 O at 1.80 to 1.94 Å.", "Where V has a partly filled d or f shell, its levels are less sure, since r²SCAN misplaces such a shell. At a charge of +5 the correction for the cell's size is 4.5 eV. It takes the charge as a point, and hasn't been tested here at so high a charge, so what rests on that state is less sure than usual.", "At a charge of +2 the search missed a lower structure, that of the next charge, so its energy and levels aren't settled. That charge may be the lowest in mid-gap, so the energy there isn't settled.", "These numbers aren't settled, and are only for information. The charges that came out stable are +5, +4, +3, +1, 0 and −1. With the Fermi level at the valence-band top, the formation energy came out at −3.11 eV at a charge of +2. Counted from the valence-band top, the runs put the level (+3/+1) at 2.58 eV. In mid-gap the formation energy came out at 0.96 eV.", "O₂ is taken as no richer than at 1000 K and 1 bar, and all else is at 0 K. With the Fermi level less than 1.93 eV above the valence-band top its energy is below zero, so it would form until it had pushed the Fermi level back.", "The size correction reaches 4.5 eV, so the energy at a charge of +5, +4 and +3 is less sure. Its structure at a charge of −1 isn't described here, and may differ by bonds that are broken or made. Only its likeliest places were calculated, so a lower one may have been missed. Only the nearest neighbours are listed, so longer bonds may be left out. In such a compound of V, HSE06's gap may be too wide as well as too narrow, and the levels' depths err with it. The edges' error also passes into the formation energies of charged states, and of those with a shallow or localised carrier.", "The remaining notes are on the crystal's structure and ground state.", "Only estimates put some other structures of this formula higher, so one may still be lower. They rest partly on stored DFT results in our DFT code's r²SCAN and our DFT code's r²SCAN+rVV10, shifted by a fit to the scale of our DFT code's r²SCAN, and partly on a structure that a learned potential relaxed, and DFT didn't."]}, "run_times": {"this_property": ["Our DFT code, r²SCAN single point (9 atoms, 100 k-points): 4 s on 4 vCPUs (AMD EPYC 9R45).", "Our DFT code, HSE06 single point with band energies (9 atoms, 50 k-points, bands at 4 k-points): 35 s on 16 vCPUs (AMD EPYC).", "Our DFT code, r²SCAN single point with band energies (9 atoms, 162 k-points, bands at 4 k-points): 9 s on 4 vCPUs (AMD EPYC).", "Our DFT code, r²SCAN DFPT Γ-point phonons, permittivity and Born charges with their ground state (9 atoms, 100 k-points, 100-point k-mesh for the density and further k-points of its own for the field's response): 62 s on 4 vCPUs (Intel Xeon Platinum 8488C).", "pydefect, finite-size charge corrections, 32 runs: 2 to 3 s each on 4 vCPUs (AMD EPYC), summing to 73 s.", "Its runs, timed or not, include those on the perfect crystal, and any on an element, but not those behind its hull of competing phases."]}}